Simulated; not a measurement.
{"formula": "CaPt2", "space_group": "P6_3/mmc", "property": "electric field gradients and quadrupole couplings", "method": {"name": "r²SCAN", "program": "dft", "known_error": "These runs use's own PAW data, which differ from the ground state's."}, "notes": ["The gradients are for atoms at rest. Vzz is the tensor's principal value of largest size. A coupling is the size of eQVzz/h, for the isotope's tabulated quadrupole moment Q (Stone, IAEA, INDC(NDS)-0833, 2021). A site's number counts its element's sites in the structure's order.", "Spin–orbit coupling is left out, which can move the gradients at and beside Pt. In our tests it moved some heavy elements' by next to nothing, and Bi's in Bi₂Se₃ by over half.", "The remaining notes are on the crystal's structure and ground state.", "A real form can lie above another if it is made at high pressure or temperature. DFT can also misrank two forms, as r²SCAN puts rutile above anatase, and hcp Co above bcc."], "caution": "Some of these results are doubtful; see the notes after them.", "values": {"sites": {"Ca": {"Vzz_1e21_V_per_m2": -0.12, "asymmetry": 0.0, "isotope": "43Ca", "quadrupole_coupling_size_MHz": 0.114, "highest_NQR_line_MHz": 0.024}, "Pt1": {"Vzz_1e21_V_per_m2": -15.7, "asymmetry": 0.0, "Vzz_axis": "along c"}, "Pt2": {"Vzz_1e21_V_per_m2": -24.0, "asymmetry": 0.62, "Vzz_axis": "at right angles to c"}}}, "structure": {"cell": {"a": 5.396, "c": 8.921}, "sites": [["Ca", "4f", "1/3", "2/3", 0.0651], ["Pt", "2a", 0, 0, 0], ["Pt", "6h", 0.8312, 0.6624, 0.25]], "relaxed_in": "r²SCAN", "starting_structure": "a calculated one from the Materials Project"}, "ground_state": {"method": "r²SCAN", "program": "dft", "energy_above_hull_meV_per_atom": 62, "magnetic_order": "none"}, "notes_on_the_results": {"notes": ["By Löwdin's projections in the DFT code, Pt1's d orbitals hold 9.08 electrons, and dxy + dx²−y² − (dxz + dyz)/2 − dz² is +0.17, with z along the axis of Vzz; Pt2's d orbitals hold 9.05 electrons, and dxy + dx²−y² − (dxz + dyz)/2 − dz² is +0.15, with z along the axis of Vzz. These counts move charge from anions to cations, so they compare only between sites with like neighbours, and to about 0.03 electron. A positive imbalance makes Vzz more positive, but uneven p orbitals, which aren't counted, often outweigh it.", "The gradient at Pt1 and Pt2 is what is left of large parts that cancel.", "At Ca, a coarser mesh of k-points may change the gradient by up to a quarter, or by 0.04 × 10²¹ V/m² where it is small.", "We haven't compared a gradient at Pt1 and Pt2 with measurement, so the known error doesn't cover it.", "The remaining notes are on the crystal's structure and ground state.", "The crystal lies 62 meV per atom above another structure of this formula, one from the Materials Project in space group Fd-3m."]}, "run_times": {"this_property": ["r²SCAN single point with electric field gradients (12 atoms, 1,008 k-points): 64 s on 4 vCPUs (Intel Xeon).", "r²SCAN single point with electric field gradients on a coarser k-mesh as a check (12 atoms, 486 k-points): 20 s on 4 vCPUs (Intel Xeon).", "r²SCAN single point (12 atoms, 486 k-points): 27 s on 4 vCPUs (AMD EPYC).", "Together these used 7.4 vCPU-minutes."]}}